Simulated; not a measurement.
{"formula": "U3Hf2ZrN6", "space_group": "C2/m", "property": "plasma frequency and Fermi velocity", "method": {"name": "r²SCAN", "program": "The DFT code and BoltzTraP2 26.3.1", "known_error": "In our tests on 28 metals, its plasma frequencies missed the measured ones by 13% in the median and were mostly too high, most of all in the magnets Fe and FeSn, at 1.7 and 2.6 times the measured."}, "notes": ["BoltzTraP2 interpolated the bands from 1025 irreducible k-points. The sums over the Fermi surface are at 300 K, without spin–orbit coupling. The plasma frequency is Drude's, unscreened. All electrons are taken to have one mean free path λ, which isn't calculated. Correlations that make electrons heavier are left out.", "In reality an actinide's 5f bands are much changed by spin–orbit coupling and by correlation, which are left out, so these figures are only a rough guide wherever those bands reach the Fermi level.", "These are the figures of the magnetic order that is given, and can change much with that order.", "The remaining notes are on the crystal's structure and ground state.", "A partly filled 5f shell has several states in r²SCAN, and a calculation can end in one that is up to 0.1 eV per atom above the lowest, with another gap and another ranking of the magnetic orders. In our tests, r²SCAN's volumes for metals with moments on uranium ran from 4% too small to 7% too large. In our tests against measurement, r²SCAN bound U₂N₃ too strongly, by 0.12 to 0.15 eV per atom, though it had UN's formation energy right.", "DFT can miss strong correlation in the 5f bands of uranium, so the real states at the Fermi level may be quite different.", "r²SCAN can give a metal moments that are too large, or that the real one lacks, and can choose the wrong order."], "caution": "The crystal's structure or ground state is in some doubt; see the notes after the results.", "values": {"plasma_frequency_eV": 3.99, "rms_fermi_velocity_1e5_m_per_s": 4.82, "resistivity_times_mean_free_path_1e-16_ohm_m2": 16.2, "lowest_plasma_frequency_eV": 3.83, "highest_plasma_frequency_eV": 4.2, "resistivity_times_mean_free_path_along_best_axis_1e-16_ohm_m2": 14.8, "resistivity_times_mean_free_path_along_worst_axis_1e-16_ohm_m2": 17.4, "spin_polarisation_of_current_percent": -7}, "structure": {"cell": {"a": 5.65, "b": 9.785, "c": 6.021, "beta": 108.24}, "sites": [["U", "2a", 0, 0, 0], ["U", "4g", 0, 0.3338, 0], ["Hf", "4h", 0, 0.1667, 0.5], ["Zr", "2d", 0, 0.5, 0.5], ["N", "4i", 0.2347, 0, 0.718], ["N", "8j", 0.2418, 0.3311, 0.7185]], "relaxed_in": "r²SCAN", "starting_structure": "a calculated one from the Alexandria database"}, "ground_state": {"method": "r²SCAN", "program": "dft", "energy_above_hull_meV_per_atom": 1, "magnetic_order": "ferromagnetic"}, "notes_on_the_results": {"notes": ["The plasma frequency is 4.20 eV at 15° from the normal to the ab plane, 3.95 at 15° from a and 3.83 along b, with a root mean square of 3.99.", "The resistivity times λ is 14.8 × 10⁻¹⁶ Ω m² at 7° from the normal to the ab plane, 16.5 at 7° from a and 17.4 along b, with a harmonic mean of 16.2.", "The mean plasma frequency is 2.72 eV for the majority spin and 2.93 eV for the minority spin, which add in squares. In these sums the two spins have 0.18 and 0.17 states per eV and atom, with root-mean-square velocities of 4.56 and 5.10 × 10⁵ m/s. With one relaxation time, the current's spin polarisation is 7%, in favour of the minority spin.", "The remaining notes are on the crystal's structure and ground state.", "The ground state's moments on uranium are the spins alone, without the orbital moments that spin–orbit coupling brings. The real moments on uranium, and their order, may be quite different, and in many such metals they vanish."]}, "run_times": {"this_property": ["r²SCAN single point with band energies, 6 runs (12 atoms, 648 k-points, spin-polarised): from 24 s (bands at 150 k-points) to 43 s (bands at 320 k-points) on 16 vCPUs (AMD EPYC), summing to 3.4 min.", "BoltzTraP2, band interpolation and Boltzmann transport, 3 runs (12 atoms): from 9 s (14 bands, 150 irreducible k-points) to 14 s (15 bands, 1,025 irreducible k-points) on 4 vCPUs (AMD EPYC), summing to 32 s.", "Together these used 56 vCPU-minutes."]}}